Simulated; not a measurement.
{"formula": "LiFeF6", "space_group": "P4_2nm", "property": "effective masses", "method": {"name": "r²SCAN+U without spin–orbit coupling or phonons, as the bare bands' conductivity masses, averaged over each edge's carriers at 300 K", "program": "The DFT code and BoltzTraP2 26.3.1"}, "notes": ["A carrier's mass is the harmonic mean over directions.", "The distance to the next band is the least at one k-point, among the states within 0.1 eV of the edge.", "A density-of-states mass is that of one band with both spins which would hold as many carriers.", "The moments are held in their order, which a real crystal may have lost at 300 K. Another order, even of nearly the same energy, can halve or double a heavy mass.", "Values are capped at 50 mₑ. A heavier mass is only rough, and the interpolation's noise can make it far too light.", "These masses can depend strongly on the U, and with the same U two codes differed by a quarter in one of our tests. Real carriers in such a crystal may hop as small polarons, which are left out.", "The remaining notes are on the crystal's structure and ground state.", "In our tests on five chlorides and bromides, the gap in r²SCAN with a U was up to 1.5 eV too narrow. We have tested no fluoride, whose gap may be several eV too narrow.", "r²SCAN+U can choose the wrong magnetic order, or give one to a crystal that really has none."], "caution": "Some of these results are doubtful; see the notes after them.", "values": {"electron_mass_mₑ": 5.7, "electron_masses_by_direction_mₑ": {"in the ab plane": 3.8, "along c": "over 50"}, "electron_density_of_states_mass_mₑ": 8.0, "effective_density_of_conduction_states_at_300_K_per_cm3": 5.7e+20, "conduction_bottom_at": "M", "distance_to_the_next_conduction_band_of_its_spin_eV": 0.0, "distance_to_the_conduction_bottom_of_the_other_spin_eV": 0.3, "hole_mass_mₑ": 5.5, "hole_masses_by_direction_mₑ": {"in the ab plane": 4.8, "along c": 8.2}, "hole_density_of_states_mass_mₑ": 3.2, "effective_density_of_valence_states_at_300_K_per_cm3": 1.5e+20, "valence_top_at": "Γ", "distance_to_the_next_valence_band_of_its_spin_eV": 0.0, "distance_to_the_valence_top_of_the_other_spin_eV": 0.25}, "structure": {"cell": {"a": 4.669, "c": 8.422}, "sites": [["Li", "2a", 0, 0, 0], ["Fe", "2a", 0, 0, 0.3539], ["F", "4c", 0.1816, 0.1816, 0.2016], ["F", "4c", 0.1904, 0.1904, 0.4992], ["F", "4c", 0.2341, 0.2341, 0.8544]], "relaxed_in": "r²SCAN+U (U = 2.5 eV on Fe)", "starting_structure": "a calculated one from the Materials Project"}, "ground_state": {"method": "r²SCAN+U", "program": "dft", "energy_above_hull_meV_per_atom": 9, "magnetic_order": "ferromagnetic", "kind_of_order_is_decided_in_this_method": false}, "notes_on_the_results": {"notes": ["Electrons, whose edge lies at M: 3.81 mₑ in the ab plane and 270 along c, with a harmonic mean of 5.67. Their density-of-states mass, that of one band with both spins which would hold as many carriers as all their valleys do, is 8.03 mₑ. Two bands of one spin meet at the edge, to within 5 meV. The other spin's edge lies about 0.30 eV higher.", "The remaining notes are on the crystal's structure and ground state.", "The crystal lies 9 meV per atom above another structure of this formula, one built by analogy with a form of LiMnF₆, in space group R-3.", "The magnetic order is undecided, since the lowest states are too close to rank with confidence.", "The gap depends on the order: in r²SCAN+U and on the same k-points, another state, with opposed spins and no net moment, has a gap that is 0.10 eV wider."], "on_the_method": {"known_error": "We have no test on magnets or on bands as narrow as its electrons' and holes', whose masses depend strongly on the functional and the U, and whose real carriers often hop as small polarons."}}, "run_times": {"this_property": ["r²SCAN+U single point with band energies, 5 runs (16 atoms, 256 k-points, spin-polarised): from 20 s (bands at 40 k-points) to 70 s (bands at 320 k-points) on 16 vCPUs (Intel Xeon), summing to 3.6 min.", "r²SCAN+U single point with band energies (16 atoms, 256 k-points, bands at 1 k-point, spin-polarised): 47 s on 4 vCPUs (Intel Xeon).", "BoltzTraP2, band interpolation and Boltzmann transport (16 atoms, 19 bands, 313 irreducible k-points): 13 s on 4 vCPUs (AMD EPYC).", "Together these used 62 vCPU-minutes."]}}